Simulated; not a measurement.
{"formula": "ZrSnSe3S", "space_group": "Pmn2_1", "property": "Bader charges", "method": {"name": "r²SCAN+rVV10, with Bader's analysis of the density", "program": "our DFT code", "known_error": "In our tests on over 100 crystals, our DFT code's and VASP's mean charges of an element differed by 0.01 e in the median, and by about 0.3 e at most, in perchlorates, where our DFT code's match a calculation with all the electrons."}, "notes": ["Sites are numbered by element in the order of the structure's list, and are given only where an element's atoms differ by 0.05 e or more.", "A Bader charge is not an oxidation state: in a salt it's usually smaller, and in an alloy it also counts how the atoms share the space.", "Our own script averages the atoms' charges, and gives any maximum of the density on a bond between two like atoms of a non-metal or metalloid to those atoms.", "Electrons between the atoms, as in an electride, count as an atom's unless the density has a maximum there.", "The values leave out spin–orbit coupling."], "caution": "The crystal's structure or ground state is in some doubt; see the notes after the results.", "values": {"mean_charges_e": {"Zr": 2.08, "Sn": 1.47, "Se": -0.87, "S": -0.95}, "charges_of_unlike_sites_e": {"Se1": -0.92, "Se2": -0.75, "Se3": -0.94}, "mean_basin_volumes_Å3": {"Zr": 13.2, "Sn": 16.1, "Se": 32.1, "S": 29.1}}, "structure": {"cell": {"a": 3.768, "b": 6.599, "c": 12.438}, "sites": [["Zr", "2a", 0, 0.0657, 0], ["Sn", "2a", 0, 0.4222, 0.4781], ["Se", "2a", 0, 0.0762, 0.3625], ["Se", "2a", 0, 0.3994, 0.8596], ["Se", "2a", 0, 0.7517, 0.617], ["S", "2a", 0, 0.7301, 0.1001]], "relaxed_in": "r²SCAN+rVV10", "starting_structure": "a calculated one from the Open Quantum Materials Database"}, "ground_state": {"method": "r²SCAN+rVV10", "program": "our DFT code", "energy_above_hull_meV_per_atom": 96, "magnetic_order": "none"}, "notes_on_the_results": {"notes": ["The remaining notes are on the crystal's structure and ground state.", "The ground state's bands, in r²SCAN+rVV10, touch or overlap only slightly, and that functional can close a real gap.", "Spin–orbit coupling takes the ground state's density of states at the Fermi level from 0.11 to 0.13 per eV per atom."]}, "run_times": {"this_property": ["Our DFT code, r²SCAN+rVV10 single point with Bader charges (12 atoms, 300 k-points): 25 s on 16 vCPUs (Intel Xeon)."]}}